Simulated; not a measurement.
{"formula": "K3NaMo2O8", "space_group": "C2/c", "property": "lattice thermal conductivity", "of": {"temperature_K": 600}, "method": {"name": "the phonons' Boltzmann equation with three-phonon, four-phonon and isotope scattering, and wave-like tunnelling between branches, on forces from r²SCAN", "program": "The DFT code, phono3py 4.13 and FourPhonon 1.3, with our own scripts for the force constants", "known_error": "In our tests near 300 K, some in PBEsol, crystals that were too anharmonic for this method or had imaginary modes came out at 0.3 to 4 times the measured value."}, "notes": ["An element's sites are numbered in the order in which the structure lists them.", "Wavevectors q are in the reciprocal axes of the conventional cell.", "The remaining notes are on the crystal's structure and ground state.", "In a wide-gap oxide of Ti, V, Nb, Ta, Mo or W, the gap in r²SCAN is typically 0 to 15% below the measured edge of absorption, by our tests."], "caution": "Some of these results are doubtful; see the notes after them.", "values": {"conductivity_W_per_m_K": null}, "structure": {"cell": {"a": 10.372, "b": 6.02, "c": 15.19, "beta": 89.42}, "sites": [["K", "4e", 0, 0.0665, 0.25], ["K", "8f", 0.1733, 0.473, 0.5844], ["Na", "4a", 0, 0, 0], ["Mo", "8f", 0.1611, 0.4754, 0.8612], ["O", "8f", 0.0733, 0.2259, 0.8764], ["O", "8f", 0.079, 0.3109, 0.4196], ["O", "8f", 0.1751, 0.4425, 0.2503], ["O", "8f", 0.1861, 0.0511, 0.0886]], "relaxed_in": "r²SCAN", "starting_structure": "a measured one from the Crystallography Open Database"}, "ground_state": {"method": "r²SCAN", "program": "dft", "energy_above_hull_meV_per_atom": 1, "magnetic_order": "none"}, "notes_on_the_results": {"notes": ["The conductivity isn't settled, since at 600 K the calculated widths of its phonons are on average 54.4% of their frequencies, counting none as over 100%, and we trust this perturbation theory only up to 8%. Without four-phonon scattering, whose calculated rates are unsure once they are so high, the mean width would be 12.7%. The fitted force constants give no imaginary phonon.", "The solution itself came to 0.72 W/(m K), as a mean over directions. That and the figures below may be far off, and count as no values. In our tests, crystals that were too anharmonic mostly came out at 0.4 to 0.9 times their measured conductivities, but CuI at 4 times. The force constants were fitted to the forces in 70 randomly displaced supercells, with Born charges found by perturbation theory with r²SCAN.", "By direction, the solution came to 0.72 W/(m K) along a, 0.70 along b and 0.75 along c, and its principal values are 0.70, 0.70 and 0.77. The lowest lies along b.", "The heat capacity is 2.27 MJ/(m³ K). In displacements as large as classical thermal motion's, the cubic forces are 23% of the harmonic ones. The strongest bonds set that figure, which says little of a loosely held atom. Over all the modes, most of which carry little heat, the phonons' widths are on average 54.4% of their frequencies, and would be 12.7% without four-phonon scattering. Four-phonon collisions make 74% of the scattering of those that carry the heat.", "Half of the heat is carried by phonons below 62 cm⁻¹, and nine tenths below 353, in a spectrum that reaches 935 and whose widest gap runs from 369 to 822. Half is carried by free paths of over 0.11 nm, in modes that hold 3.5% of the heat capacity. Half is carried by phonons that are faster than 1.3 km/s, and half by those that live longer than 0.13 ps. These medians follow whichever modes still carry the heat, so more scattering can raise them.", "By frequency, in steps of 100 cm⁻¹ from zero, the shares of the heat are 62, 11, 5, 15, 0, 0, 0, 0 and 5%, with 1% above 900. By branch, counted from the lowest at each wavevector, the first 6 carry 11, 19, 7, 5, 5 and 2%, and the other 78 together 50%.", "These are the 8 modes with the largest shares of the heat on this mesh of 210 wavevectors, each with its number of equivalent wavevectors, its frequency, speed and lifetime, and their joint share: branch 2 at q = (0, 0, 1/3), ×2, 16 cm⁻¹, 2.2 km/s, 2.5 ps, 7.6%; branch 2 at q = (1/5, 0, 0), ×2, 15 cm⁻¹, 2.2 km/s, 1.7 ps, 4.0%; branch 1 at q = (0, 0, 1/3), ×2, 14 cm⁻¹, 1.9 km/s, 1.5 ps, 3.3%; branch 5 at q = (0, 0, 1/3), ×2, 36 cm⁻¹, 4.4 km/s, 0.12 ps, 1.5%; branch 2 at q = (0, 1/7, 1/3), ×4, 29 cm⁻¹, 2.1 km/s, 0.31 ps, 1.5%; branch 3 at q = (1/5, 1/7, 1/3), ×4, 35 cm⁻¹, 2.1 km/s, 0.30 ps, 1.2%; branch 1 at q = (1/5, 0, 1/3), ×2, 23 cm⁻¹, 2.1 km/s, 0.50 ps, 1.1%; branch 3 at q = (0, 1/7, 0), ×2, 31 cm⁻¹, 2.8 km/s, 0.23 ps, 1.1%. The modes nearest Γ also stand for the longer waves that the mesh misses, so their shares, and those of the lowest frequencies, depend on the mesh. The four-phonon rates are sampled at random, so the lifetime and share of a mode that is scattered mostly that way can be far off.", "It would be 23% higher without four-phonon scattering, the same with one isotope of each element, and the same by relaxation times, which treat every collision as resisting the flow. Tunnelling between modes gives 96% of it, or 0.70 W/(m K), which is left out of the shares of the heat above. In grains of 100 nm, whose walls scatter every phonon, it is 0.72 W/(m K), or 100% as much. That includes 0.70 W/(m K) of tunnelling, which was calculated again with the walls' scattering added to the modes' widths. Of the heat in those grains, tunnelling aside, half is carried below 63 cm⁻¹ and nine tenths below 353, and the lowest three branches carry 37%. With tunnelling, the conductivity within such a grain is 0.72 W/(m K) along a, 0.70 along b and 0.75 along c. Tunnelling isn't calculated again for the mean values without four-phonon scattering and with one isotope of each element, but is held at 0.70 W/(m K).", "By the fitted force constants, the lowest optical mode at Γ is 34 cm⁻¹, moving the atoms mostly along a, with 41% of its kinetic energy on Mo, 29% on O (13% on O2 and 10% on O4) and 23% on K (23% on K2); and the lowest mode of the waves that double the cell, at q = (0, 0, 1/2), is 21 cm⁻¹, moving the atoms mostly along a, with 42% of its kinetic energy on Mo, 28% on O and 26% on K (18% on K2). Under 40 cm⁻¹ the fit can be off by tens of cm⁻¹, and can hide a weak instability. A mode can be low because its atoms are heavy, so these shares needn't show which atom is held most loosely.", "At 600 K its phonons are strongly damped. Heat then also shifts their frequencies, which is left out, and can change the value by a third or more. The widths and the four-phonon share may be too high, and the conductivity too low, since the crystal has stiff bonds, with phonons up to 935 cm⁻¹, and where such bonds swing, as in a molecular ion, this method can overstate four-phonon scattering.", "A separate calculation of its harmonic spectrum, by frozen waves, found no imaginary mode at its own wavevectors."]}, "run_times": {"this_property": ["Drawing of randomly displaced supercells: 3 s on 4 vCPUs (AMD EPYC).", "r²SCAN single point, 68 runs: from 11 s (84 atoms, 4 k-points) to 43 s (140 atoms, 6 k-points) on 16 vCPUs (AMD EPYC), summing to 18 min.", "r²SCAN single point, 6 runs (84 atoms, 2 k-points): 14 to 16 s each on 4 vCPUs (AMD EPYC), summing to 91 s.", "r²SCAN DFPT permittivity and Born charges with their ground state (28 atoms, 24 k-points, further k-points of its own for the field's response): 15 s on 16 vCPUs (AMD EPYC).", "phono3py and FourPhonon, phonon Boltzmann transport with three-phonon scattering and randomly sampled four-phonon processes, after a fit of force constants to given forces (28 atoms, 210 three-phonon q-points): 9.9 min on 16 vCPUs (AMD EPYC).", "Together these used 7.7 vCPU-hours."]}}